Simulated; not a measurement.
{"film": "amorphous In–Ga–Zn oxide (In:Ga:Zn = 2:3:1)", "defect": "an oxygen vacancy", "method": "Plane-wave PAW DFT in VASP 6.6.1, with the potentials In_d, Ga_d_GW, Zn, O and H, at 450 eV, in a periodic amorphous cell of about 72 metal atoms, made self-consistent at the one k-point (¼, ¼, ¼). Each run begins with a rough one in PBEsol, which in a charged cell gives a BRMIX warning, as it starts from neutral atoms. Every run is a single point at a structure that r²SCAN relaxed in our DFT code, in a cell that a learned potential had quenched. A defect's structure is a minimum from a search about one site. It needn't be the lowest there, nor its charge the stable one. The cell has one defect for about 100 O, and a uniform background cancels any charge. Its O are matched to the perfect film's by the least movement, which also names any vacant site, and a distance from the defect is from the nearest of that site and its H. The O K edge is the absorption of X-rays by one O's 1s electron, in the dipole approximation, as the mean of three polarisations. The cell is made self-consistent, without spin, with a whole 1s electron or half of one taken from that O and from the cell, in the meta-GGA r²SCAN or LAK. With that density held, the empty levels are found at four special k-points. A line's energy is its level, plus the cost in total energy of the whole hole in the same functional, plus one constant for each method, which puts crystalline ZnO's highest peak at 537.6 eV, the median of seven published spectra, which span 1.1 eV. Lines are Gaussians, 1 eV wide at half height, and there are no vibrations or excitations of a second electron. Everything is for 528 to 548 eV. The edge is where the cross-section first reaches 0.25 Mb, the mean energy is weighted by it, and a peak is a maximum that stands out by 3% of the highest. An initial-state shift is the depth of r²SCAN's 1s level with no hole, less the mean in the perfect cell. For that, the levels of the half of the atoms that lie furthest from the defect are aligned with the perfect cell's. The O is the hydroxyl's, or at a vacancy the one within 4 Å whose level the vacancy changes most, up or down. It's compared with the O at the same site of the perfect film. A film's spectrum would be the mean over all its O. In, Ga and Zn count as bonded to O within 2.65, 2.35 and 2.5 Å, and to H within 2.45, 2.2 and 2.25, and H to O within 1.3.", "film's_making": "The film is modelled by 8 cubic, periodic and stoichiometric cells of 174 atoms, with no surface and no hydrogen of their own. A learned potential cooled each from a melt, at 10 K/ps from 1,900 to 700 K, at no pressure. r²SCAN relaxed the cells to zero pressure, though a cube keeps a shear stress of about 1 GPa, and aged them: it put a vacancy (neutral, and +2) or a proton at each O, or a hydride beside each metal atom, relaxed, undid that and relaxed again, and kept any form that was over 0.04 eV lower with no O–O or metal–metal bond. A wider search can still find lower ones. A sputtered or ALD film isn't made so, and its structure may differ.", "known_errors": "At three sites in r²SCAN with a whole hole, a 3×3×3 mesh in place of the four k-points changed the cross-section by 1% on average, and moved the edge and peaks by at most 0.1 eV, though a faint peak can come or go. No larger cell was tried, and no second code has repeated a spectrum.", "lab_check": "Six measured peaks of crystalline β-Ga₂O₃, In₂O₃ and Mg(OH)₂ were compared with our nearest ones. On the scale that we had fixed beforehand, from the highest peaks of ZnO and MgO, r²SCAN's with a whole hole were 1.0 eV off on average, or 30% of the peaks' spacing, which misses our bar of 15%. That matched different peaks of MgO, so after seeing the spectra we set the scale here on ZnO alone. On it the miss is 0.5 eV (15%) with a whole hole in either functional, which is no fresh test. Half a hole does as well on the oxides, but gives no separate first peak in the hydroxide. The heights weren't checked, and we found no measured spectrum of a film like these or of a defect.", "series": "O K edges: oxygen vacancies in amorphous In–Ga–Zn oxide (In:Ga:Zn = 2:3:1)", "cell": {"name": "cell 8, site 117", "atoms_with_no_defect": "In24 Ga36 Zn12 O102", "side_Å": 12.92, "film's_density_g/cm³": 5.81}, "charge": "0", "metals_about_the_vacant_site_in_the_perfect_film": "In2Ga2", "atoms_within_4_Å_of_the_defect_or_described_below,_by_their_numbers_in_this_cell,_xyz_in_Å": "the vacant site: 0.00 0.00 0.00; Ga 36: -1.10 1.01 0.68; In 14: 1.49 0.47 0.99; O 116: 0.20 -1.47 -1.97; In 6: -0.47 -2.43 -0.21; O 161: -0.22 1.38 -2.28; Ga 57: 1.25 0.03 -2.46; O 141: 2.40 0.84 -1.23; O 80: -2.19 0.08 1.90; Zn 69: -1.55 -0.23 -2.49; O 138: -2.58 1.39 -0.40; O 171: 0.80 -0.84 2.78; O 72: -2.36 -1.60 -1.11; O 96: -0.68 2.50 1.72; Ga 29: -1.02 -0.89 2.95; O 159: -1.20 -2.48 1.75; O 155: 1.77 2.67 0.68; O 162: 1.49 -2.96 0.74; O 121: 3.27 -0.60 1.16", "O": "atom 116", "is": "the most changed O within 4 Å", "neighbours_(and_how_many_O_each_metal_has)": "Ga at 1.90 Å (5 O), Ga at 1.98 Å (4 O), In at 2.11 Å (5 O), Zn at 2.20 Å (5 O)", "from_the_defect_Å": 2.47, "in_the_perfect_film": "Ga at 1.88 Å (5 O), Ga at 1.89 Å (4 O), In at 2.09 Å (6 O), Zn at 2.27 Å (5 O)", "moved_from_there_Å": 0.29, "initial-state_shift_in_r²SCAN_eV": 0.6, "of_which_the_change_from_the_perfect_film_eV": 0.64, "absorption_in_the_perfect_film": {"cross-section_in_Mb_at_every_0.5_eV_from_528_eV": {"r²SCAN, whole hole": "0.00 0.00 0.00 0.00 0.00 0.00 0.02 0.04 0.11 0.25 0.45 0.65 0.82 0.99 1.01 0.86 0.68 0.63 0.68 0.70 0.76 0.88 0.97 0.91 0.79 0.70 0.63 0.60 0.59 0.51 0.41 0.40 0.42 0.38 0.37 0.37 0.33 0.30 0.29 0.28 0.28", "r²SCAN, half a hole": "0.00 0.00 0.00 0.00 0.00 0.02 0.04 0.09 0.17 0.28 0.41 0.55 0.73 0.87 0.92 0.81 0.70 0.72 0.75 0.80 0.89 1.03 1.12 1.08 0.97 0.89 0.85 0.87 0.78 0.61 0.53 0.55 0.52 0.51 0.51 0.45 0.39 0.37 0.35 0.33 0.33", "LAK, whole hole": "0.00 0.00 0.00 0.00 0.00 0.00 0.02 0.05 0.12 0.26 0.45 0.63 0.80 0.96 0.97 0.84 0.67 0.59 0.65 0.67 0.73 0.88 0.95 0.87 0.73 0.66 0.62 0.58 0.56 0.49 0.40 0.39 0.42 0.38 0.37 0.36 0.32 0.29 0.29 0.28 0.28"}, "peaks_in_eV_(and_Mb)": {"r²SCAN, whole hole": "534.8 (1.03), 539.0 (0.97), 543.9 (0.43)", "r²SCAN, half a hole": "534.9 (0.93), 539.1 (1.12)", "LAK, whole hole": "534.8 (0.99), 539.0 (0.95), 543.9 (0.42)"}, "edge_eV": {"r²SCAN, whole hole": 532.5, "r²SCAN, half a hole": 532.39, "LAK, whole hole": 532.47}, "mean_energy_eV": {"r²SCAN, whole hole": 538.97, "r²SCAN, half a hole": 539.38, "LAK, whole hole": 538.97}}, "absorption_with_the_defect": {"cross-section_in_Mb_at_every_0.5_eV_from_528_eV": {"r²SCAN, whole hole": "0.00 0.00 0.00 0.00 0.00 0.00 0.01 0.07 0.25 0.40 0.46 0.58 0.78 1.01 1.17 1.12 0.84 0.72 0.77 0.76 0.74 0.76 0.78 0.80 0.73 0.61 0.59 0.55 0.47 0.39 0.31 0.28 0.27 0.27 0.29 0.32 0.29 0.25 0.25 0.29 0.32", "r²SCAN, half a hole": "0.00 0.00 0.00 0.00 0.00 0.01 0.04 0.17 0.33 0.40 0.42 0.47 0.64 0.86 1.10 1.12 0.91 0.93 1.00 0.92 0.90 0.95 1.04 1.05 0.89 0.78 0.77 0.76 0.64 0.49 0.41 0.38 0.35 0.35 0.38 0.36 0.30 0.29 0.31 0.35 0.37", "LAK, whole hole": "0.00 0.00 0.00 0.00 0.00 0.00 0.01 0.09 0.26 0.39 0.45 0.58 0.78 0.99 1.13 1.09 0.84 0.70 0.72 0.71 0.70 0.74 0.76 0.78 0.70 0.58 0.56 0.54 0.46 0.37 0.31 0.28 0.27 0.27 0.28 0.31 0.29 0.25 0.25 0.28 0.31"}, "peaks_in_eV_(and_Mb)": {"r²SCAN, whole hole": "535.1 (1.19), 537.2 (0.78), 539.5 (0.80), 545.5 (0.32)", "r²SCAN, half a hole": "535.3 (1.16), 536.9 (1.00), 539.3 (1.07), 545.1 (0.38)", "LAK, whole hole": "535.2 (1.14), 539.5 (0.78), 545.5 (0.31)"}, "edge_eV": {"r²SCAN, whole hole": 532.0, "r²SCAN, half a hole": 531.73, "LAK, whole hole": 531.96}, "mean_energy_eV": {"r²SCAN, whole hole": 538.48, "r²SCAN, half a hole": 538.81, "LAK, whole hole": 538.46}}, "change_from_the_perfect_film_eV": {"edge": {"r²SCAN, whole hole": -0.51, "r²SCAN, half a hole": -0.65, "LAK, whole hole": -0.5}, "mean energy": {"r²SCAN, whole hole": -0.5, "r²SCAN, half a hole": -0.57, "LAK, whole hole": -0.51}}, "run_times": ["r²SCAN ground state, with core levels and field gradients, in VASP, 2 runs (173 to 174 atoms): 617 to 685 s each on 16 vCPUs (AMD EPYC, Intel Xeon).", "r²SCAN single point with a core hole, and its absorption at that density, in VASP, 2 runs (173 to 174 atoms): 1,961 to 2,563 s each on 16 vCPUs (AMD EPYC).", "r²SCAN single point with half a core hole, and its absorption at that density, in VASP, 2 runs (173 to 174 atoms): 2,135 to 2,463 s each on 16 vCPUs (Intel Xeon).", "LAK single point with a core hole, and its absorption at that density, in VASP, 2 runs (173 to 174 atoms): 1,213 to 2,017 s each on 16 vCPUs (AMD EPYC).", "LAK ground state, with core levels and field gradients, in VASP, 2 runs (173 to 174 atoms): 746 to 961 s each on 16 vCPUs (AMD EPYC)."]}